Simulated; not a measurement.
{"formula": "Rb2MnCrS4", "space_group": "Fddd", "property": "refractive index and optical absorption", "method": {"name": "r²SCAN+rVV10 by independent particles, moved to HSE06's gap, without excitons, local fields, phonons or spin–orbit coupling", "program": "dft", "known_error": "We have no test on magnets, and in our tests on 54 other crystals with direct gaps over 1.2 eV, it missed the refractive index measured below the gap by 3% on average."}, "notes": ["HSE06 can open a false gap in a magnetic chalcogenide, pnictide or intermetallic compound of V, Cr, Fe, Co or Ni that is really a metal, or make a real gap far too wide: in one of our tests three times the measured one.", "The onsets share the error of HSE06's gap. In our tests on 44 magnetic insulators of 3d metals, HSE06 missed the measured gap, mostly an edge of absorption, by 0.7 eV on average, and was usually too wide.", "The remaining notes are on the crystal's structure and ground state.", "Without a U, the gap in r²SCAN+rVV10 of a compound with moments on an open d shell can be several times too narrow.", "r²SCAN+rVV10 can choose the wrong magnetic order, or give one to a crystal that really has none."], "caution": "Some of these results are doubtful; see the notes after them.", "values": {"refractive_index_at_long_wavelengths": 2.15, "electronic_permittivity": 4.64, "refractive_index_at_589_nm": 2.38, "refractive_index_at_589_nm_by_polarisation": {"along a": 2.6, "along b": 2.31, "along c": 2.21}, "birefringence_at_long_wavelengths": 0.245, "birefringence_at_589_nm": 0.399, "abbe_number": null, "onset_of_direct_absorption_at_1_per_μm_eV": 2.34, "onset_above_band_gap_eV": 0.44, "onset_of_direct_absorption_at_10_per_μm_eV": 2.48, "direct_absorption_at_589_nm_per_μm": 0.42, "efficiency_of_an_ideal_solar_cell_0.5_μm_thick_by_direct_absorption_percent": 15.4}, "structure": {"origin_choice": 2, "cell": {"a": 5.649, "b": 13.296, "c": 23.068}, "sites": [["Rb", "16g", 0.125, 0.125, 0.446], ["Mn", "8a", 0.125, 0.125, 0.125], ["Cr", "8b", 0.125, 0.125, 0.625], ["S", "32h", 0.1002, 0.2795, 0.9287]], "relaxed_in": "r²SCAN+rVV10", "starting_structure": "a calculated one from the Alexandria database"}, "ground_state": {"method": "r²SCAN+rVV10", "program": "dft", "energy_above_hull_meV_per_atom": 49, "magnetic_order": "antiferromagnetic", "kind_of_order_is_decided_in_this_method": false}, "notes_on_the_results": {"notes": ["Every transition is moved up by 1.17 eV, which makes the least direct gap 1.93 eV, as in HSE06. The band gap in HSE06 is 1.90 eV, and without phonons nothing is absorbed between the two.", "The transition across r²SCAN+rVV10's least direct gap is forbidden or nearly so: its Kane energy 2|p|²/m is under 0.01 eV. The first transition at that point whose mean Kane energy is 1 eV or more lies 2.95 eV higher.", "Direct absorption that is under 1 per μm, but can still matter in a thick piece, begins at the least direct gap of 1.93 eV.", "Some polarisation reaches 1 per μm at 1.98 eV, but from 2.12 to 2.31 eV none does, and only at 2.41 eV do they all. By axis, it is first reached at 2.34 eV along a, 2.41 eV along b and 1.99 eV along c. In between, the strongest absorption falls back to 0.50 per μm, at 2.20 eV.", "Up to 9 eV, the mean ε₂, smoothed by 0.1 eV, has 5 peaks, of which the lowest in energy and the most prominent are 2.6 at 2.6 eV, 4.0 at 4.5 eV, 5.4 at 5.1 eV and 4.5 at 6.3 eV.", "Light of 589 nm lies above the direct gap, so the index there is the real part of a complex one, which we haven't tested and which can change fast with the wavelength. The mean index rises by 0.2253 from 656 to 486 nm, for an Abbe number of 6.1, which doesn't count, since the crystal absorbs at or near those wavelengths.", "Sunlight (AM1.5G) offers 16.9 mA/cm² above the band gap of 1.90 eV, of which a film 500 nm thick on a mirror, with no reflection at its front, absorbs 10.5. With only the radiative loss of a perfect absorber with that gap, a film's efficiency would be 15.4%. That is as uncertain as the absorption near the edge.", "The shift exceeds the gap that it corrects, so the strength of the absorption near the edge is uncertain. Where that absorption is strong, the index is uncertain too, even at long wavelengths. In a magnet one shift for all transitions is crude, and those within an ion's own shell, which colour many such crystals, are missing.", "The order of its spins splits polarisations that the given structure makes alike, so the spread of the onsets is unsure, and the birefringence may owe something to that order.", "A weaker band lies below the main absorption, and the onset at 1 per μm may be either's.", "The remaining notes are on the crystal's structure and ground state.", "The magnetic order is undecided, since the lowest states are too close to rank with confidence."]}, "run_times": {"this_property": ["HSE06 single point with band energies (32 atoms, 10 k-points, bands at 7 k-points, spin-polarised): 77 s on 32 vCPUs (Intel Xeon).", "r²SCAN+rVV10 single point with independent-particle optics (32 atoms, 60 k-points, 30-point k-mesh for the optics, 336 bands, k·p interpolation between the k-points, spin-polarised): 5.8 min on 16 vCPUs (Intel Xeon).", "r²SCAN+rVV10 single point with independent-particle optics (32 atoms, 60 k-points, 1 k-point for the optics, 89 empty bands, spin-polarised): 3.2 min on 16 vCPUs (Intel Xeon).", "Together these used 3.1 vCPU-hours."]}}